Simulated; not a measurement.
{"formula": "Cs2PbYbCl6", "space_group": "Fm-3m", "property": "relaxed structure and formation energy", "method": {"name": "r²SCAN+rVV10", "program": "dft", "known_error": "On compounds with a large volume per atom in our tests, it missed measured formation enthalpies by 0.06 eV per atom and volumes by 1.7% on average. Its competing phases and elements may have used any of our builds. Put on one zero, their energies agreed within 0.13 meV per atom in nine of ten, but about one magnetic run in fifty ended in another state."}, "notes": ["A learned potential took the relaxation's first steps, and DFT finished it. No distortion of lower symmetry was looked for, except any that an order of spins or orbitals brings, so the crystal may be unstable against one.", "The hull is built from a list of measured and predicted phases of these elements, in the same method. Most of those were relaxed by a learned potential and then loosely by DFT, which in a few left the potential's cell as it was.", "Without spin–orbit coupling, which lowers free atoms of Tl, Pb, Bi and Po, the cohesive energy is too high.", "The formation energy is relative to bcc Cs, fcc Pb, fcc Yb and Cl₂ molecules.", "Our list of phases has no other structure of this formula, so none was compared.", "r²SCAN binds trivalent Yb too weakly, by about 0.6 eV for each Yb atom beyond its usual error, and divalent YbCl₂ by 0.4, in our tests against measurement.", "With spin–orbit coupling a gap in r²SCAN+rVV10 is usually too narrow, so it needn't be nearer the real one than the gap without."], "caution": "Some of these results are doubtful; see the notes after them.", "values": {"formation_energy_eV_per_atom": -2.212, "energy_above_hull_meV_per_atom": 26, "cohesive_energy_eV_per_atom": 3.69, "band_gap_eV": 0.65, "gap_is_direct": true, "least_direct_gap_eV": 0.65, "density_g_per_cm3": 4.28, "volume_Å3_per_atom": 33.3, "magnetic_order": "none", "formation_energy_with_spin_orbit_eV_per_atom": -2.175, "band_gap_with_spin_orbit_eV": 0.0, "states_at_fermi_level_with_spin_orbit_per_eV_per_atom": null, "dimensions_of_bonding": 3, "is_polar": false, "nearest_neighbours_Å": {"Yb–Cl": 2.67, "Pb–Cl": 2.83, "Cs–Cl": 3.89}, "neighbours": {"Cs": "12 Cl at 3.89 Å [CsCl₁₂ cuboctahedron]", "Pb": "6 Cl at 2.83 Å [PbCl₆ octahedron]", "Yb": "6 Cl at 2.67 Å [YbCl₆ octahedron]", "Cl": "1 Yb at 2.67 Å, 1 Pb at 2.83 Å and 4 Cs at 3.89 Å"}, "lowest_mixture_of_other_formulas": [{"formula": "Cs3Yb4Cl12", "space_group": "Im-3m", "share_of_atoms": 0.475, "formation_energy_eV_per_atom": -2.65, "structure_is_by_analogy": true}, {"formula": "CsPb2Cl5", "space_group": "I4/mcm", "share_of_atoms": 0.257, "formation_energy_eV_per_atom": -1.71, "structure_is_from": "the Materials Project"}, {"formula": "Cs4PbCl6", "space_group": "R-3c", "share_of_atoms": 0.255, "formation_energy_eV_per_atom": -2.113, "structure_is_from": "the Materials Project"}, {"formula": "Pb", "share_of_atoms": 0.013}], "energy_above_that_mixture_meV_per_atom": 26}, "structure": {"cell": {"a": 11.003}, "sites": [["Cs", "8c", 0.25, 0.25, 0.25], ["Pb", "4a", 0, 0, 0], ["Yb", "4b", 0.5, 0.5, 0.5], ["Cl", "24e", 0.2576, 0, 0]], "relaxed_in": "r²SCAN+rVV10", "before_relaxation": {"source": "a calculated one from the Open Quantum Materials Database", "space_group": "Fm-3m", "cell": {"a": 11.088}, "sites": [["Cs", "8c", 0.25, 0.25, 0.25], ["Pb", "4a", 0, 0, 0], ["Yb", "4b", 0.5, 0.5, 0.5], ["Cl", "24e", 0.2578, 0, 0]]}}, "notes_on_the_results": {"notes": ["The values with spin–orbit coupling rest on a further run, with no atom moved. All the others leave it out. In our tests on four compounds of Pb, formation energies lay 0.12 eV per atom below measured enthalpies on average without the coupling, and 0.03 below with it. The states vary steeply with energy near the Fermi level, so their average can be far from the density at that level itself.", "With a gap as narrow as this crystal's, r²SCAN+rVV10 can put the wrong valley lowest, as it does in Ge.", "Through its 6 Cl, Pb shares corners with 6 Yb. Through its 6 Cl, Yb shares corners with 6 Pb. That count leaves out Cs.", "No moments survive from a start with parallel spins.", "The band gap is direct, at L. r²SCAN puts ytterbium's filled 4f states too high, so the real gap may be much wider than r²SCAN's.", "With spin–orbit coupling any gap is at most 0.05 eV."]}, "run_times": {"relaxation_and_ground_state": ["The learned potential PET-MAD, first guess at the structure, which DFT may not use (10 atoms): 13 s on 4 vCPUs (Intel Xeon).", "r²SCAN+rVV10 single point, 4 runs (10 atoms): from 11 s (4×4×4 k-mesh) to 14 s (3×3×3 k-mesh, spin-polarised) on 4 vCPUs (Intel Xeon), summing to 49 s.", "r²SCAN+rVV10 relaxation (10 atoms, 4×4×4 k-mesh, 5 steps): 17 s on 4 vCPUs (Intel Xeon).", "r²SCAN+rVV10 single point with band energies, 2 runs (10 atoms, 4×4×4 k-mesh): 14 s (bands at 15 k-points) and 17 s (bands at 33 k-points) on 4 vCPUs (Intel Xeon).", "r²SCAN+rVV10+SOC single point with band energies (10 atoms, 4×4×4 k-mesh, bands at 7 k-points): 9 s on 16 vCPUs (Intel Xeon).", "r²SCAN+rVV10+SOC single point with density of states (10 atoms, 4×4×4 k-mesh, 8×8×8 k-mesh for the density of states): 59 s on 16 vCPUs (Intel Xeon).", "Together these used 25 vCPU-minutes."]}}